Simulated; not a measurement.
{"formula": "MgMn6O12", "space_group": "Cc", "property": "magnetic ground state among collinear orders", "method": {"name": "r²SCAN+U (U = 1.7 eV on Mn)", "program": "dft", "known_error": "On oxides and halides with a U in our tests, it told rightly whether a magnet has a net moment or is an antiferromagnet in 158 of 184, missed measured ordered moments by 0.3 μB on average, and gave an order to 10 of 11 that really have none. Its competing phases and elements may have used any of our builds. Put on one zero, their energies agreed within 0.13 meV per atom in nine of ten, but about one magnetic run in fifty ended in another state."}, "notes": ["The moments are spins alone, and a site's is that within a sphere whose radius is about 0.4 of its atom's shortest bond.", "A label such as Mn1 counts that element's sites, in the structure's order.", "In our tests on oxides, the gap in r²SCAN with a U missed measured ones by 0.5 eV on average, and was about as often too wide as too narrow."], "caution": "Some of these results are doubtful; see the notes after them.", "values": {"magnetic_order": "antiferromagnetic", "kind_of_order_is_decided_in_this_method": true, "net_moment_μB_per_formula_unit": 0.0, "site_moments_μB": {"Mn1": [3.24, -3.24], "Mn2": [3.24, -3.24], "Mn3": [2.57, -2.57], "Mn4": [2.61, -2.61], "Mn5": [2.57, -2.57], "Mn6": [2.58, -2.58], "O3": [0.05, -0.05], "O4": [0.04, -0.04], "O5": [0.03, -0.03], "O8": [0.04, -0.04], "O10": [0.07, -0.07]}, "list_of_orders": [{"order": "the ground state's order (spins opposed in none of the Mn5–Mn6 pairs at 2.82 Å, all of the Mn1–Mn2 pairs at 2.85 Å, all of the Mn1–Mn3 pairs at 3.39 Å, all of the Mn2–Mn6 pairs at 3.41 Å, all of the Mn2–Mn5 pairs at 3.42 Å and all at 3.62 Å)", "energy_meV_per_magnetic_atom": -15.0}, {"order": "spins opposed in none of the Mn5–Mn6 pairs at 2.82 Å, all of the Mn1–Mn2 pairs at 2.85 Å, none of the Mn1–Mn3 pairs at 3.39 Å, all of the Mn2–Mn6 pairs at 3.41 Å, all of the Mn2–Mn5 pairs at 3.42 Å and all at 3.62 Å", "energy_meV_per_magnetic_atom": -14.3}, {"order": "spins opposed in none of the Mn5–Mn6 pairs at 2.82 Å, all of the Mn1–Mn2 pairs at 2.85 Å, all of the Mn1–Mn3 pairs at 3.39 Å, none of the Mn2–Mn6 pairs at 3.41 Å, none of the Mn2–Mn5 pairs at 3.42 Å and all at 3.62 Å", "energy_meV_per_magnetic_atom": -13.9}, {"order": "spins opposed in all of the Mn5–Mn6 pairs at 2.82 Å, all of the Mn1–Mn2 pairs at 2.85 Å, none of the Mn1–Mn3 pairs at 3.39 Å, all of the Mn2–Mn6 pairs at 3.41 Å, none of the Mn2–Mn5 pairs at 3.42 Å and none at 3.62 Å", "energy_meV_per_magnetic_atom": -9.0}, {"order": "parallel spins", "energy_meV_per_magnetic_atom": 0}]}, "structure": {"cell": {"a": 9.745, "b": 5.67, "c": 14.284, "beta": 94.14}, "sites": [["Mg", "4a", 0.0007, 0.126, -0.0002], ["Mn", "4a", 0.0156, 0.1245, 0.3042], ["Mn", "4a", 0.0213, 0.3743, 0.8013], ["Mn", "4a", 0.2333, 0.3751, 0.4717], ["Mn", "4a", 0.2669, 0.1246, 0.9741], ["Mn", "4a", 0.2697, 0.1236, 0.6544], ["Mn", "4a", 0.2697, 0.373, 0.1544], ["O", "4a", 0.1045, 0.3735, 0.3725], ["O", "4a", 0.1063, 0.1251, 0.8785], ["O", "4a", 0.1544, 0.1114, 0.5348], ["O", "4a", 0.1542, 0.3607, 0.0352], ["O", "4a", 0.1753, 0.1246, 0.204], ["O", "4a", 0.1766, 0.3752, 0.7032], ["O", "4a", 0.3521, 0.1418, 0.4292], ["O", "4a", 0.3545, 0.3751, 0.5874], ["O", "4a", 0.3531, 0.3909, 0.9297], ["O", "4a", 0.3641, 0.1245, 0.091], ["O", "4a", 0.4127, 0.1241, 0.7478], ["O", "4a", 0.4149, 0.3738, 0.2466]], "relaxed_in": "r²SCAN+U (U = 1.7 eV on Mn)", "starting_structure": "a calculated one from the Materials Project"}, "ground_state": {"method": "r²SCAN+U", "program": "dft", "energy_above_hull_meV_per_atom": 25}, "notes_on_the_results": {"notes": ["By their coarse meshes of k-points, the list's energies can be several meV off.", "Spins are parallel out to 2.82 Å, and opposed in all of the Mn1–Mn2 pairs at 2.84 Å and in none of the Mn3–Mn4 pairs at 2.85 Å.", "This is the lowest state found from 68 collinear starts. The list's distances and energies, per Mn, are from rougher runs with fewer k-points, on the structure relaxed from parallel spins. With the two compared states relaxed and with the full k-points, this state lies 18.2 meV per Mn below parallel spins. The list leaves out further states, from −13.6 up.", "The electrons with a U may settle in several states, and this is the lowest that a search found in this cell."]}}